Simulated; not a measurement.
{"formula": "AgSb2F12", "space_group": "P-1", "property": "dielectric response", "method": {"name": "r²SCAN+rVV10 finite displacements for the vibrations and the Born charges, by forces and Berry phases, and HSE06 perturbation theory for the electronic permittivity, at 0 K, in its magnetic order", "program": "dft", "known_error": "In our tests of this method on magnetic insulators in which HSE06 gave a value, most of them with a U, the electronic permittivity was typically 5% from the measured one (12 crystals, whose mean errors reached 10%), and the static one typically 7% (15, many measured at room temperature, whose mean errors reached 21%), but no tested crystal was made of layers or chains or had a moment on a 4d or 5d metal."}, "notes": ["Perturbation theory here doesn't take r²SCAN with spin, so the electronic permittivity is HSE06's, on the same structure.", "The indices and the reflectance, at normal incidence, hold well below the gap and above the vibrations, and the polarisability is by Clausius and Mossotti's relation. A single permittivity is a mean over directions, and the single index and the reflectance follow from the mean electronic permittivity. The principal indices are listed lowest first, and the birefringence is their spread.", "Tensors have x along a and y in the plane of a and b, and a Born tensor is that of the atom at its site's listed position, with a row for each direction of the field. An element's sites are numbered in the structure's order.", "The listed frequencies are harmonic, at Γ and transverse, with each degenerate set given once. Stability away from Γ wasn't calculated.", "The values leave out spin–orbit coupling.", "The remaining notes are on the crystal's structure and ground state.", "Without a U, the gap in r²SCAN+rVV10 of a compound with moments on an open d shell can be several times too narrow.", "r²SCAN+rVV10 can choose the wrong magnetic order, or give one to a crystal that really has none."], "caution": "Some of these results are doubtful; see the notes after them.", "structure": {"cell": {"a": 5.01, "b": 5.343, "c": 8.515, "alpha": 76.81, "beta": 89.74, "gamma": 68.05}, "sites": [["Ag", "1a", 0, 0, 0], ["Sb", "2i", 0.2392, 0.5262, 0.7273], ["F", "2i", 0.1507, 0.2515, 0.2742], ["F", "2i", 0.1736, 0.2762, 0.6274], ["F", "2i", 0.1991, 0.2896, 0.9352], ["F", "2i", 0.3068, 0.7428, 0.8704], ["F", "2i", 0.3091, 0.7527, 0.546], ["F", "2i", 0.3623, 0.6954, 0.2214]], "relaxed_in": "r²SCAN+rVV10", "starting_structure": "a measured one from the Crystallography Open Database"}, "values": {"static_permittivity": 4.78, "electronic_permittivity": 2.29, "ionic_permittivity": 2.49, "refractive_index": 1.51, "principal_refractive_indices": [1.458, 1.533, 1.549], "birefringence": 0.091, "reflectance_below_the_gap": 0.042, "electronic_polarisability_Å3_per_formula_unit": 14.7, "static_permittivity_tensor": [[4.38, 0.42, -0.37], [0.42, 5.06, 0.17], [-0.37, 0.17, 4.9]], "electronic_permittivity_tensor": [[2.27, 0.04, -0.1], [0.04, 2.39, 0.04], [-0.1, 0.04, 2.22]], "born_charges_e": [{"site": "Ag", "mean": 2.31, "tensor": [[2.26, 0.17, -0.08], [0.03, 2.77, 0.08], [-0.48, 0.04, 1.91]]}, {"site": "Sb", "mean": 4.35, "tensor": [[4.1, 0.06, -0.6], [0.38, 4.42, -0.01], [0.19, 0.2, 4.54]]}, {"site": "F1", "mean": -0.8, "tensor": [[-0.88, 0.15, 0.06], [0.18, -0.84, -0.07], [-0.04, -0.03, -0.68]]}, {"site": "F2", "mean": -0.81, "tensor": [[-0.74, -0.18, -0.02], [-0.18, -0.84, -0.1], [-0.14, -0.19, -0.84]]}, {"site": "F3", "mean": -1.05, "tensor": [[-1.04, -0.5, 0.59], [-0.52, -1.02, 0.64], [0.37, 0.38, -1.08]]}, {"site": "F4", "mean": -1.06, "tensor": [[-0.64, 0.02, 0.01], [-0.1, -1.53, -0.75], [-0.09, -0.62, -1.01]]}, {"site": "F5", "mean": -0.81, "tensor": [[-0.7, -0.05, 0.22], [-0.06, -0.69, 0.06], [0.19, 0.12, -1.06]]}, {"site": "F6", "mean": -0.98, "tensor": [[-1.23, 0.41, -0.22], [0.29, -0.88, 0.18], [-0.24, 0.13, -0.82]]}], "infrared_active_frequencies_cm-1": [72, 90, 104, 120, 152, 160, 179, 200, 229, 240, 248, 256, 271, 347, 363, 472, 525, 610, 668, 674, 690], "permittivity_that_each_adds": [0.16, 0.1, 0.05, 0.2, 0.12, 0.17, 0.06, 0.15, 0.11, 0.3, 0.28, 0.17, 0.02, 0.06, 0.05, 0.17, 0.1, 0.05, 0.06, 0.06, 0.05], "other_optical_frequencies_cm-1": [61, 71, 86, 102, 116, 155, 178, 189, 204, 242, 267, 273, 286, 318, 340, 422, 524, 627, 669, 674, 700], "highest_polar_longitudinal_frequency_cm-1": 721}, "measured": ["Measured: highest zone-centre phonon 718 cm⁻¹ (Raman spectroscopy)."], "ground_state": {"method": "r²SCAN+rVV10", "program": "dft", "energy_above_hull_meV_per_atom": 0, "magnetic_order": "antiferromagnetic", "kind_of_order_is_decided_in_this_method": false}, "notes_on_the_results": {"notes": ["Light that passes straight through the layers has indices of 1.501 and 1.549, which differ by 0.048.", "For a field straight across the layers the static permittivity is 4.90. Of the 2.49 that the ions add to the mean permittivity, 0.30 comes from the vibration at 240 cm⁻¹ (kinetic energy 70% F and 25% Sb), 0.28 from that at 248 cm⁻¹ (60% F and 34% Sb) and 0.20 from that at 120 cm⁻¹ (56% Ag and 38% F). The lowest vibration that adds 0.1 or more is at 72 cm⁻¹ (74% F and 24% Ag), and adds 0.16. The polar vibrations' mean frequency, weighted by what each adds and taken over inverse squares, is 161 cm⁻¹.", "The lowest optical vibration's kinetic energy is 55% F and 45% Sb, and the highest one's 84% F and 16% Sb.", "Where the gap without exact exchange is narrow or closed, as it is here, HSE06's electronic permittivity can be far off.", "The structure's symmetry forbids piezoelectricity.", "For comparison, the crystal was relaxed again and calculated wholly in PBEsol, with a U of 5 eV on Ag, without dispersion forces. Its volume there is 15.0% larger. That gives a mean electronic permittivity of 2.40 and a static one of 4.60, with the lowest vibration at 44 cm⁻¹. That relaxation, and any run in PBEsol with phonons or Berry phases, count in this record's times, but not in its values.", "The remaining notes are on the crystal's structure and ground state.", "Its volume ends 7% smaller than in the measured structure from which it began. The calculation leaves out thermal and zero-point expansion.", "The magnetic order is undecided, since the lowest states are too close to rank with confidence.", "The gap depends on the order: in r²SCAN+rVV10 and on the same k-points, another state, with a net moment of 1.0 μB per formula unit, has a gap that is 0.10 eV narrower."]}, "run_times": {"this_property": ["r²SCAN+rVV10 finite-difference Γ-point phonons with their ground state (30 atoms, 60 k-points, spin-polarised): 1.8 h on 16 vCPUs (AMD EPYC).", "r²SCAN+rVV10 single point with Berry-phase polarisation, 46 runs (30 atoms, 175 k-points, spin-polarised): 5.0 to 10 min each on 16 vCPUs, summing to 5.6 h.", "HSE06 single point (30 atoms, 24 k-points, spin-polarised): 66 s on 16 vCPUs (AMD EPYC).", "HSE06 DFPT permittivity and Born charges with their ground state (30 atoms, 24 k-points, spin-polarised): 26 min on 32 vCPUs (AMD EPYC).", "PBEsol+U single point, 2 runs (30 atoms, 24 k-points, spin-polarised): 7 to 10 s each on 16 vCPUs (AMD EPYC).", "PBEsol+U search for the lowest filling of the orbitals (30 atoms, 8 k-points, spin-polarised, light settings): 13 s on 4 vCPUs (AMD EPYC).", "PBEsol+U relaxation, 3 runs (30 atoms, spin-polarised): from 14 s (24 k-points, 2 steps) to 26 s (84 k-points, 2 steps) on 16 vCPUs (AMD EPYC), summing to 61 s.", "PBEsol+U single point with band energies, 2 runs (30 atoms, 84 k-points, spin-polarised): 35 s (bands at 30 k-points) and 37 s (bands at 85 k-points) on 16 vCPUs (AMD EPYC).", "PBEsol+U DFPT Γ-point phonons, permittivity and Born charges with their ground state (30 atoms, 36 k-points, 96-point k-mesh for the field's response in a reduced basis, spin-polarised): 80 min on 16 vCPUs (AMD EPYC).", "Together these used 155 vCPU-hours."]}}